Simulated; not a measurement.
{"formula": "PdTeI2", "space_group": "P-1", "property": "Seebeck coefficient against doping and temperature", "of": {"carriers": "holes"}, "method": {"name": "Boltzmann equation at a constant relaxation time, on HSE06's bands with spin–orbit coupling, as our own script fitted them to its levels and r²SCAN's", "program": "The DFT code and BoltzTraP2 26.3.1", "known_error": "In our tests on 16 doped crystals with gaps under 1 eV in r²SCAN, it missed 66 measured coefficients by 20 μV/K in the median, and nine in ten by under 70. Our checks add no k-points between the lines that a note describes, so a value can occasionally be off by several times what they show, above all where many bands cross near an edge, as in a supercell."}, "notes": ["The undoped values hang on the gap, and the coefficient above all on the assumption that electrons and holes have the same relaxation time. At 300 K they hold only for a perfect crystal, since a real one's defects can outnumber so few carriers.", "Each mass is that of one parabolic band with as many holes and the same conductivity or Seebeck coefficient. Those are of the holes alone, and count the undoped crystal's own among them.", "The values without an axis are for grains of all orientations side by side. In so low a symmetry the axes are the conductivity's principal ones, which are found anew at each doping and temperature.", "While one sign of carrier conducts, the coefficient depends on how the relaxation time changes with energy, and not on its length. The second set of values has scattering in proportion to the density of states, which in doped crystals missed measurements by more, nearly always falling short, and sometimes had the wrong sign.", "Doping only moves the Fermi level in the static crystal's bands, which is crude at 10²¹ per cm³. Phonon drag and polarons are left out, and whether the crystal can be so doped or so heated isn't calculated."], "caution": "Some of these results are doubtful; see the notes after them.", "structure": {"cell": {"a": 4.151, "b": 7.009, "c": 9.319, "alpha": 68, "beta": 84.76, "gamma": 86.71}, "sites": [["Pd", "2i", 0.2443, 0.2552, 0.4865], ["Te", "2i", 0.309, 0.9912, 0.3498], ["I", "2i", 0.1869, 0.4607, 0.6883], ["I", "2i", 0.2764, 0.7934, 0.9214]], "relaxed_in": "r²SCAN+rVV10", "starting_structure": "a calculated one from the Materials Project"}, "values": {"net_doping_per_cm3": [1e+18, 1e+19, 1e+20, 1e+21], "seebeck_coefficient_microvolt_per_K": {"300 K": [474, 278, 125, 57], "600 K": [253, 402, 232, 97], "900 K": [-80, 186, 288, 128]}, "seebeck_coefficient_with_scattering_by_density_of_states_microvolt_per_K": {"300 K": [426, 228, 51, 19], "600 K": [118, 304, 131, 42], "900 K": [-164, 42, 184, 63]}, "seebeck_coefficient_by_axis_microvolt_per_K": {"best conducting": {"300 K": [470, 274, 124, 65], "600 K": [228, 406, 236, 106], "900 K": [-148, 163, 296, 135]}, "second": {"300 K": [470, 274, 120, 46], "600 K": [278, 396, 225, 86], "900 K": [4, 204, 280, 119]}, "third": {"300 K": [492, 295, 131, 47], "600 K": [284, 403, 230, 88], "900 K": [32, 225, 279, 120]}}, "conductivity_over_relaxation_time_1e18_per_ohm_m_s": {"300 K": [0.037, 0.36, 3.2, 29], "600 K": [0.055, 0.32, 3.1, 27], "900 K": [0.46, 0.51, 2.8, 24]}, "conductivity_over_relaxation_time_by_axis_1e18_per_ohm_m_s": {"best conducting": {"300 K": [0.059, 0.58, 5.1, 47], "600 K": [0.087, 0.51, 4.9, 46], "900 K": [0.82, 0.83, 4.6, 42]}, "second": {"300 K": [0.03, 0.3, 2.5, 22], "600 K": [0.042, 0.25, 2.4, 19], "900 K": [0.31, 0.37, 2.1, 17]}, "third": {"300 K": [0.021, 0.21, 2.1, 17], "600 K": [0.037, 0.21, 2.0, 16], "900 K": [0.26, 0.32, 1.8, 14]}}, "undoped_seebeck_coefficient_microvolt_per_K": {"300 K": -244, "600 K": -146, "900 K": -113}, "undoped_seebeck_coefficient_with_scattering_by_density_of_states_microvolt_per_K": {"300 K": -310, "600 K": -226, "900 K": -184}, "undoped_seebeck_coefficient_by_axis_microvolt_per_K": {"best conducting": {"300 K": -468, "600 K": -255, "900 K": -180}, "second": {"300 K": 39, "600 K": -10, "900 K": -28}, "third": {"300 K": 18, "600 K": 24, "900 K": 3}}, "undoped_conductivity_over_relaxation_time_1e18_per_ohm_m_s": {"300 K": 0.00016, "600 K": 0.051, "900 K": 0.47}, "undoped_conductivity_over_relaxation_time_by_axis_1e18_per_ohm_m_s": {"best conducting": {"300 K": 0.00027, "600 K": 0.088, "900 K": 0.84}, "second": {"300 K": 0.00012, "600 K": 0.034, "900 K": 0.31}, "third": {"300 K": 0.0001, "600 K": 0.03, "900 K": 0.26}}, "undoped_carriers_of_each_sign_per_cm3": {"300 K": 1700000000000000.0, "600 K": 5.7e+17, "900 K": 5.9e+18}, "fermi_level_below_the_valence_band_top_eV": {"300 K": [-0.08, -0.02, 0.07, 0.26], "600 K": [-0.21, -0.1, 0.03, 0.24], "900 K": [-0.26, -0.2, -0.03, 0.21]}, "conductivity_mass_in_electron_masses": {"300 K": [0.77, 0.77, 0.87, 0.98], "600 K": [0.87, 0.88, 0.91, 1.0], "900 K": [0.98, 0.98, 1.0, 1.2]}, "seebeck_mass_in_electron_masses": {"300 K": [0.86, 0.86, 1.0, 1.9], "600 K": [1.2, 1.2, 1.4, 1.7], "900 K": [1.4, 1.4, 1.5, 1.6]}, "highest_power_factor_over_relaxation_time_1e10_W_per_m_K2_s": {"300 K": 9.6, "600 K": 27, "900 K": 41}, "doping_at_that_power_factor_per_cm3": {"300 K": 5e+20, "600 K": 6e+20, "900 K": 7e+20}, "seebeck_coefficient_at_that_power_factor_microvolt_per_K": {"300 K": 79, "600 K": 123, "900 K": 152}, "with_a_coefficient_of_at_least_100_microvolt_per_K": {"highest_power_factor_over_relaxation_time_1e10_W_per_m_K2_s": {"300 K": 8.3}, "doping_at_that_power_factor_per_cm3": {"300 K": 3e+20}, "seebeck_coefficient_at_that_power_factor_microvolt_per_K": {"300 K": 100}}, "gap_of_these_bands_eV": 0.49}, "ground_state": {"method": "r²SCAN+rVV10", "program": "dft", "energy_above_hull_meV_per_atom": 6, "magnetic_order": "none"}, "notes_on_the_results": {"notes": ["The bands are r²SCAN's, corrected by a fit to HSE06's own levels at 56 k-points. Near the edges the fit misses a point that is left out of it by about 11 meV, on average.", "The bands have a gap of 0.49 eV, against a gap of 0.19 eV in r²SCAN with spin–orbit coupling. HSE06 was made self-consistent on a thin k-mesh, which can widen a narrow gap by about 0.05 eV.", "Within 0.3 eV of their top, the valence bands have maxima at Γ (one valley), at a point near k = (0.18, 0.15, −0.4) (2 valleys, 0.13 eV lower), at a point near k = (0.1, 0.17, 0.38) (2 valleys, 0.25 eV lower) and at a point near k = (0.04, −0.08, 0) (2 valleys, 0.27 eV lower). Here k is in the reciprocal axes of the conventional cell. Valleys with a barrier of under 15 meV between them count as one. Where two bands cross, the interpolation can make the crossing look like a valley.", "The sums count the calculated bands' states within 1.2 eV of the band edges, with BoltzTraP2's limit on the Fermi function's argument (fd._FD_XMAX) set to 60. For the second set, our script finds the mean squared velocity at each energy in bins of 0.005 meV, on up to eight randomly shifted k-meshes.", "BoltzTraP2 interpolated the bands from 4,363 k-points that symmetry leaves distinct, and misses further points near the edges by about 1 meV. The crystal's lattice planes lie up to 8.6 Å apart, so each k-point near a band edge was put on a line of 16 across the zone, at right angles to those planes. As a check, the sums were repeated with lines of half as many, and with a Fourier series that is smoother from one line to the next, each time with other random shifts. That changes the given tables of Seebeck coefficients and conductivities by 3% or less, with a coefficient's size taken as at least 86 μV/K and at most 500.", "The undoped crystal's own electrons and holes change the coefficient by 10 μV/K or more up to 10¹⁸ per cm³ at 600 K and up to 10¹⁹ at 900 K, and the second set's often at heavier doping and lower temperature too. Those values, of which some even have their sign reversed, hang on the gap, and on giving electrons and holes the same relaxation time.", "The highest power factor is sought among the dopings of 10¹⁷ to 10²¹ per cm³ that give the coefficient the carriers' own sign, and leave the Fermi level within 0.5 eV of the gap. At 300 K its coefficient is under 100 μV/K in size, so the carriers' own conduction of heat would leave a poor thermoelectric.", "The remaining notes are on the crystal's structure and ground state.", "In r²SCAN+rVV10, a gap as narrow as this crystal's is often half the real one, or less."]}, "run_times": {"this_property": ["r²SCAN single point (8 atoms, 48 k-points): 13 s on 4 vCPUs (AMD EPYC).", "r²SCAN single point (8 atoms, 160 k-points): 13 s on 16 vCPUs (AMD EPYC).", "r²SCAN single point with band energies, 2 runs (8 atoms, 96 k-points): 11 s (bands at 295 k-points) and 12 s (bands at 52 k-points) on 16 vCPUs (AMD EPYC).", "r²SCAN single point with band energies (8 atoms, 96 k-points, bands at 30 k-points): 29 s on 4 vCPUs (AMD EPYC).", "r²SCAN+SOC single point with band energies, 10 runs (8 atoms, 84 k-points): from 18 s (bands at 14 k-points) to 50 s (bands at 103 k-points) on 16 vCPUs (AMD EPYC), summing to 6.0 min.", "Gaussian-process model of a hybrid's correction to the bands, 4 runs: 2 to 3 s each on 4 vCPUs (AMD EPYC), summing to 9 s.", "HSE06+SOC single point with band energies, 4 runs (8 atoms, 24 k-points, light settings): from 99 s to 1.9 min (both of those: bands at 12 k-points) on 16 vCPUs (AMD EPYC), summing to 7.0 min.", "r²SCAN+SOC single point with band energies, 34 runs (8 atoms, 84 k-points): from 46 s to 2.4 min (both of those: bands at 110 k-points) on 16 vCPUs (Intel Xeon), summing to 49 min.", "BoltzTraP2, band interpolation and Boltzmann transport, 3 runs (8 atoms, 7 bands): from 45 s (2,183 irreducible k-points) to 2.4 min (4,363 irreducible k-points) on 4 vCPUs (AMD EPYC), summing to 5.3 min.", "BoltzTraP2, band interpolation and search for valleys (8 atoms, 7 bands, 617 irreducible k-points): 8 s on 4 vCPUs (AMD EPYC).", "Together these used 17 vCPU-hours."]}}